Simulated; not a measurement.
{"formula": "NiRhVS4", "space_group": "Imma", "property": "magnetic ground state among collinear orders", "method": {"name": "r²SCAN", "program": "dft", "known_error": "On metals of V to Ni other than oxides and halides in our tests, it told rightly whether a magnet has a net moment or is an antiferromagnet in 82 of 96, made strong magnets' net moments 14% too large on average, and gave moments to 13 of 22 that have no magnetic order. Its competing phases and elements may have used any of our builds. Put on one zero, their energies agreed within 0.13 meV per atom in nine of ten, but about one magnetic run in fifty ended in another state."}, "notes": ["The moments are spins alone, and a site's is that within a sphere whose radius is about 0.4 of its atom's shortest bond.", "A label such as S1 counts that element's sites, in the structure's order.", "The polarisation is averaged over about 0.1 eV.", "Moments that are too large can reverse the polarisation's sign, as they do in iron.", "In our tests r²SCAN made most magnetic metals' net moments too large, a few by over half. A weak moment can be several times too large, and even a large one may not be real.", "Without a U, r²SCAN can turn an insulating sulfide or selenide with moments into a metal, as r²SCAN did GaV₄S₈ in our tests, though most such metals had no gap in HSE06 either."], "caution": "Some of these results are doubtful; see the notes after them.", "values": {"magnetic_order": "ferrimagnetic", "kind_of_order_is_decided_in_this_method": true, "net_moment_μB_per_formula_unit": 0.22, "magnetisation_T": 0.022, "site_moments_μB": {"Ni": -0.95, "V": 1.46, "S1": -0.09, "S2": -0.1}, "spin_polarisation_at_fermi_level_percent": 40, "list_of_orders": [{"order": "the ground state's order (spins opposed in none of the V–V pairs at 3.34 Å, none of the Ni–Ni pairs at 4.06 Å and all of the Ni–V pairs at 4.09 Å)", "energy_meV_per_magnetic_atom": 0}, {"order": "spins opposed in none of the V–V pairs at 3.34 Å, all of the Ni–Ni pairs at 4.06 Å and half of the Ni–V pairs at 4.09 Å (0.7 μB on Ni)", "energy_meV_per_magnetic_atom": 22}, {"order": "spins opposed in none of the V–V pairs at 3.34 Å, all of the Ni–Ni pairs at 4.06 Å and 2/3 of the Ni–V pairs at 4.09 Å", "energy_meV_per_magnetic_atom": 30}, {"order": "spins opposed in all of the V–V pairs at 3.34 Å, all of the Ni–Ni pairs at 4.06 Å and half of the Ni–V pairs at 4.09 Å (0.7 μB on Ni)", "energy_meV_per_magnetic_atom": 38}]}, "structure": {"cell": {"a": 6.683, "b": 7.107, "c": 9.749}, "sites": [["Ni", "4e", 0, 0.25, 0.632], ["Rh", "4a", 0, 0, 0], ["V", "4c", 0.25, 0.25, 0.25], ["S", "8h", 0, 0.0107, 0.2453], ["S", "8i", 0.2389, 0.25, 0.0039]], "relaxed_in": "r²SCAN", "starting_structure": "a calculated one from the Alexandria database"}, "ground_state": {"method": "r²SCAN", "program": "dft", "energy_above_hull_meV_per_atom": 22}, "notes_on_the_results": {"notes": ["By their coarse meshes of k-points, the list's energies can be several meV off.", "Spins are parallel out to 4.06 Å, and opposed in all of the Ni–V pairs at 4.09 Å and in none of the Ni–Ni pairs at 4.39 Å.", "This is the lowest state found from 14 collinear starts. The list's distances and energies, per Ni or V atom, are from rougher runs with fewer k-points, on the structure relaxed from parallel spins. Some spins of a parallel start turned over by themselves, so there is no relaxed parallel state to compare with. The list leaves out further states, from +41 up.", "It isn't a half-metal: the minority spin has a gap of 0.46 eV, but the Fermi level lies 0.22 eV below it."]}}